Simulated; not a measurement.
{"formula": "Rh2CuSn", "space_group": "Fm-3m", "property": "Bader charges", "method": {"name": "r²SCAN, with Bader's analysis of the density", "program": "our DFT code", "known_error": "In our tests on over 100 crystals, our DFT code's and VASP's mean charges of an element differed by 0.01 e in the median, and by about 0.3 e at most, in perchlorates, where our DFT code's match a calculation with all the electrons."}, "notes": ["A Bader charge is not an oxidation state: in a salt it's usually smaller, and in an alloy it also counts how the atoms share the space.", "Our own script averages the atoms' charges, and gives any maximum of the density on a bond between two like atoms of a non-metal or metalloid to those atoms.", "Electrons between the atoms, as in an electride, count as an atom's unless the density has a maximum there.", "The values leave out spin–orbit coupling."], "values": {"mean_charges_e": {"Rh": -0.52, "Cu": 0.22, "Sn": 0.83}, "mean_basin_volumes_Å3": {"Rh": 16.4, "Cu": 11.1, "Sn": 14.4}}, "structure": {"cell": {"a": 6.154}, "sites": [["Rh", "8c", 0.25, 0.25, 0.25], ["Cu", "4a", 0, 0, 0], ["Sn", "4b", 0.5, 0.5, 0.5]], "relaxed_in": "r²SCAN", "starting_structure": "a measured one from the Crystallography Open Database"}, "ground_state": {"method": "r²SCAN", "program": "our DFT code", "energy_above_hull_meV_per_atom": 0, "magnetic_order": "none"}, "run_times": {"this_property": ["Our DFT code, r²SCAN single point with Bader charges (4 atoms, 15×15×15 k-mesh): 11 s on 4 vCPUs (Intel Xeon)."]}}